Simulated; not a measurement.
{"formula": "PrV2Al20", "space_group": "Fd-3m", "property": "Bader charges", "method": {"name": "r²SCAN, with Bader's analysis of the density", "program": "our DFT code", "known_error": "In our tests on ten compounds of lanthanides with 4f in the core, our DFT code's charge on the lanthanide was 0.03 to 0.08 e higher than VASP's, and no other element's differed by more."}, "notes": ["Sites are numbered by element in the order of the structure's list, and are given only where an element's atoms differ by 0.05 e or more.", "A Bader charge is not an oxidation state: in a salt it's usually smaller, and in an alloy it also counts how the atoms share the space.", "Our own script averages the atoms' charges, and gives any maximum of the density on a bond between two like atoms of a non-metal or metalloid to those atoms.", "Electrons between the atoms, as in an electride, count as an atom's unless the density has a maximum there.", "The remaining notes are on the crystal's structure and ground state.", "Pr is calculated as trivalent, with its 4f electrons held in the core, so their moment and levels are left out. Its PAW file is pslibrary's, regenerated with an added f projector that was set by agreement with VASP."], "values": {"mean_charges_e": {"Pr": 1.15, "V": -0.33, "Al": -0.02}, "charges_of_unlike_sites_e": {"Al1": 0.01, "Al2": -0.08, "Al3": 0.0}, "mean_basin_volumes_Å3": {"Pr": 20.2, "V": 14.8, "Al": 16.4}}, "structure": {"origin_choice": 2, "cell": {"a": 14.465}, "sites": [["Pr", "8a", 0.125, 0.125, 0.125], ["V", "16d", 0.5, 0.5, 0.5], ["Al", "16c", 0, 0, 0], ["Al", "48f", 0.4872, 0.125, 0.125], ["Al", "96g", 0.0584, 0.0584, 0.3269]], "relaxed_in": "r²SCAN", "starting_structure": "a calculated one from the Materials Project"}, "ground_state": {"method": "r²SCAN", "program": "our DFT code", "energy_above_hull_meV_per_atom": 0, "magnetic_order_without_4f_moments": "none"}, "run_times": {"this_property": ["Our DFT code, r²SCAN single point with Bader charges (46 atoms, 5×5×5 k-mesh): 70 s on 16 vCPUs (AMD EPYC)."]}}